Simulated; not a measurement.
{"formula": "RuS2", "space_group": "Pnnm", "property": "lattice thermal conductivity", "of": {"temperature_K": 300}, "method": {"name": "the phonons' Boltzmann equation with three-phonon, four-phonon and isotope scattering, and wave-like tunnelling between branches, on forces from r²SCAN", "program": "The DFT code, phono3py 4.13 and FourPhonon 1.3, with our own scripts for the force constants", "known_error": "In our test of r²SCAN near 300 K on 44 crystals that are bonded in three dimensions, it lay typically 13% above single crystals' measured values and 50% above polycrystals', and one in ten was off by a factor of 2."}, "notes": ["The conductivity is a mean over directions, for the perfect lattice as it is at 0 K, whether or not that survives to this temperature.", "The force constants were fitted to the forces in 156 randomly displaced supercells, with Born charges found by perturbation theory with r²SCAN.", "The strongest bonds set the cubic forces' share, which says little of a loosely held atom.", "The carriers' medians are weighted by the heat that each mode carries, and that of the free path needn't be the product of the other two. These medians follow whichever modes still carry the heat, so more scattering can raise them.", "Branches are counted from the lowest at each wavevector.", "The phonons' mesh has 2,145 wavevectors, and a listed mode's share of the heat is that of all its equivalent wavevectors together. The modes nearest Γ also stand for the longer waves that the mesh misses, so their shares, and those of the lowest frequencies, depend on the mesh.", "The grains' walls are taken to scatter every phonon. The values by axis within one grain include tunnelling.", "Wavevectors q are in the reciprocal axes of the conventional cell."], "caution": "The crystal's structure or ground state is in some doubt; see the notes after the results.", "structure": {"cell": {"a": 4.563, "b": 5.648, "c": 3.579}, "sites": [["Ru", "2a", 0, 0, 0], ["S", "4g", 0.1969, 0.3824, 0]], "relaxed_in": "r²SCAN", "starting_structure": "a calculated one from the Alexandria database"}, "values": {"conductivity_W_per_m_K": 34, "conductivity_by_axis_W_per_m_K": {"a": 28, "b": 32, "c": 41}, "isotopically_pure_conductivity_W_per_m_K": 37, "conductivity_in_100_nm_grains_W_per_m_K": 19, "conductivity_by_axis_within_one_100_nm_grain_W_per_m_K": {"a": 16, "b": 17, "c": 24}, "frequency_below_which_heat_is_carried_in_100_nm_grains_cm-1": {"50%": 143, "90%": 299}, "percent_of_heat_by_the_lowest_three_branches_in_100_nm_grains": 72, "lattice_thermal_diffusivity_mm2_per_s": 15, "isochoric_heat_capacity_MJ_per_m3_K": 2.25, "heat_carriers": {"median_free_path_nm": 88, "median_speed_km_per_s": 4.0, "median_lifetime_ps": 20, "percent_of_heat_capacity_that_carries_half_the_heat": 2.9}, "frequency_below_which_heat_is_carried_cm-1": {"50%": 118, "90%": 236}, "percent_of_heat_by_frequency_cm-1": {"0 to 50": 12, "50 to 100": 26, "100 to 150": 32, "150 to 200": 16, "200 to 250": 4, "250 to 300": 4, "300 to 350": 3, "over 350": 3}, "percent_of_heat_by_branch": {"1": 35, "2": 24, "3": 23, "4": 4, "5": 2, "6": 1, "7 to 18": 10}, "modes_that_carry_the_most_heat": [{"branch": 3, "at": "q = (0, 0, 1/15)", "equivalent_wavevectors": 2, "frequency_cm-1": 45, "speed_km_per_s": 7.2, "lifetime_ps": 110, "percent_of_heat": 1.4}, {"branch": 3, "at": "q = (0, 1/11, 1/15)", "equivalent_wavevectors": 4, "frequency_cm-1": 57, "speed_km_per_s": 6.9, "lifetime_ps": 73, "percent_of_heat": 1.4}, {"branch": 3, "at": "q = (0, 1/11, 0)", "equivalent_wavevectors": 2, "frequency_cm-1": 45, "speed_km_per_s": 8.3, "lifetime_ps": 81, "percent_of_heat": 1.1}, {"branch": 1, "at": "q = (0, 1/11, 0)", "equivalent_wavevectors": 2, "frequency_cm-1": 20, "speed_km_per_s": 3.8, "lifetime_ps": 380, "percent_of_heat": 1.1}, {"branch": 3, "at": "q = (1/13, 1/11, 1/15)", "equivalent_wavevectors": 8, "frequency_cm-1": 73, "speed_km_per_s": 7.1, "lifetime_ps": 29, "percent_of_heat": 1.0}, {"branch": 1, "at": "q = (0, 0, 1/15)", "equivalent_wavevectors": 2, "frequency_cm-1": 23, "speed_km_per_s": 3.8, "lifetime_ps": 270, "percent_of_heat": 1.0}, {"branch": 3, "at": "q = (1/13, 0, 0)", "equivalent_wavevectors": 2, "frequency_cm-1": 39, "speed_km_per_s": 6.8, "lifetime_ps": 90, "percent_of_heat": 0.9}, {"branch": 1, "at": "q = (1/13, 1/11, 1/15)", "equivalent_wavevectors": 8, "frequency_cm-1": 37, "speed_km_per_s": 4.0, "lifetime_ps": 80, "percent_of_heat": 0.9}], "heat_capacity_weighted_anharmonic_linewidth_percent_of_frequency": 0.32, "cubic_forces_at_classical_thermal_displacements_percent_of_harmonic": 10, "four_phonon_percent_of_heat_carrying_phonons_scattering": 2, "tunnelling_percent_of_conductivity": 0}, "measured": ["Measured on RuS2 (Pa-3): thermal conductivity 20 W/(m K) (polycrystal, 300 K)."], "ground_state": {"method": "r²SCAN", "program": "dft", "energy_above_hull_meV_per_atom": 31, "magnetic_order": "none"}, "notes_on_the_results": {"notes": ["The conductivity would be 3% higher without four-phonon scattering, and unchanged in the relaxation-time approximation.", "Our own correction for the longest sound waves, which phono3py's mesh samples poorly, gives 6% of the conductivity.", "By the fitted force constants, the lowest optical mode at Γ is 163 cm⁻¹, moving the atoms mostly along c, with 90% of its kinetic energy on Ru and 10% on S; and the lowest mode of the waves that double the cell, at q = (0, 1/2, 0), is 110 cm⁻¹, moving the atoms mostly along c, with 70% of its kinetic energy on Ru and 30% on S. A mode can be low because its atoms are heavy, so these shares needn't show which atom is held most loosely.", "A separate calculation of its harmonic spectrum, by frozen waves, found no imaginary mode at its own wavevectors.", "The remaining notes are on the crystal's structure and ground state.", "The crystal lies 31 meV per atom above another structure of this formula, a measured one (COD 9016356) in space group Pa-3.", "At its size, the gap in r²SCAN is typically 20 to 40% too narrow, by our tests, and can be under half the real one."]}, "run_times": {"this_property": ["Drawing of randomly displaced supercells: 1 s on 4 vCPUs (Intel Xeon).", "r²SCAN single point, 158 runs: from 9 s (18 atoms, 18 k-points) to 28 s (30 atoms, 18 k-points) on 4 vCPUs (Intel Xeon), summing to 45 min.", "r²SCAN single point, 2 runs (30 atoms, 40 k-points): 6 to 24 s each on 16 vCPUs.", "r²SCAN DFPT permittivity and Born charges with their ground state (6 atoms, 160 k-points, further k-points of its own for the field's response): 44 s on 4 vCPUs (Intel Xeon).", "phono3py and FourPhonon, phonon Boltzmann transport with three-phonon scattering and randomly sampled four-phonon processes, after a fit of force constants to given forces (6 atoms, 2,145 three-phonon q-points): 3.9 min on 16 vCPUs (Intel Xeon).", "Together these used 4.2 vCPU-hours."]}}